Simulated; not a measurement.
{"formula": "KCuRhF6", "space_group": "Imma", "property": "relaxed structure and formation energy", "method": {"name": "r²SCAN", "program": "dft", "known_error": "On oxides and halides in our tests, it missed measured formation enthalpies by 0.07 eV per atom and volumes by 1% on average. Its competing phases and elements may have used any of our builds. Put on one zero, their energies agreed within 0.13 meV per atom in nine of ten, but about one magnetic run in fifty ended in another state."}, "notes": ["A learned potential took the relaxation's first steps, and DFT finished it. No distortion of lower symmetry was looked for, except any that an order of spins or orbitals brings, so the crystal may be unstable against one.", "The hull is built from a list of measured and predicted phases of these elements, in the same method. Most of those were relaxed by a learned potential and then loosely by DFT, which in a few left the potential's cell as it was.", "In our tests the cohesive energies of 22 transition metals missed by 0.4 eV per atom on average, and a compound carries its elements' errors in proportion.", "A label such as F1 counts that element's sites, in the structure's order.", "The formation energy is relative to bcc K, fcc Cu, fcc Rh and F₂ molecules.", "Our list of phases has no other structure of this formula, so none was compared.", "r²SCAN can choose the wrong magnetic order, or give one to a crystal that really has none."], "caution": "Some of these results are doubtful; see the notes after them.", "structure": {"cell": {"a": 6.981, "b": 7.262, "c": 10.784}, "sites": [["K", "4e", 0, 0.25, 0.5667], ["Cu", "4c", 0.25, 0.25, 0.25], ["Rh", "4a", 0, 0, 0], ["F", "4e", 0, 0.25, 0.3069], ["F", "4e", 0, 0.25, 0.9251], ["F", "16j", 0.2136, 0.0485, 0.116]], "relaxed_in": "r²SCAN", "before_relaxation": {"source": "a calculated one from the Alexandria database", "space_group": "Imma", "cell": {"a": 7.165, "b": 7.365, "c": 10.77}, "sites": [["K", "4e", 0, 0.25, 0.5829], ["Cu", "4c", 0.25, 0.25, 0.25], ["Rh", "4a", 0, 0, 0], ["F", "4e", 0, 0.25, 0.3145], ["F", "4e", 0, 0.25, 0.9238], ["F", "16j", 0.2097, 0.0439, 0.1188]]}}, "values": {"formation_energy_eV_per_atom": -2.112, "energy_above_hull_meV_per_atom": 21, "cohesive_energy_eV_per_atom": 3.83, "band_gap_eV": 0.9, "gap_is_direct": false, "least_direct_gap_eV": 0.93, "density_g_per_cm3": 3.88, "volume_Å3_per_atom": 15.19, "magnetic_order": "antiferromagnetic", "kind_of_order_is_decided_in_this_method": true, "net_moment_μB_per_formula_unit": 0.0, "dimensions_of_bonding": 3, "is_polar": false, "nearest_neighbours_Å": {"Cu–F": 1.85, "Rh–F": 1.98, "K–F": 2.8}, "neighbours": {"K": "9 F (1 at 2.80, 4 at 3.00 and 4 at 3.17 Å) [2 more F at 3.49 Å]", "Cu": "6 F (2 at 1.85 and 4 at 2.07 Å, the nearest two 180° apart) [CuF₆ octahedron, uneven bonds, angles 83 to 97°]", "Rh": "6 F (4 at 1.98 and 2 at 1.99 Å) [RhF₆ octahedron, angles 82 to 98°]", "F1": "2 Cu at 1.85 Å (141° apart) and 1 K at 2.80 Å", "F2": "2 Rh at 1.99 Å (132° apart)", "F3": "1 Rh at 1.98 Å, 1 Cu at 2.07 Å (Rh–F–Cu 131°) and 2 K at 3.00 and 3.17 Å"}, "shortest_distances_of_other_pairs_Å": {"Cu–Cu": 3.49, "Rh–Rh": 3.63, "Cu–Rh": 3.69, "K–Cu": 3.84, "K–K": 3.91, "K–Rh": 4.0}, "lowest_mixture_of_other_formulas": [{"formula": "KCuF3", "space_group": "I4/mcm", "share_of_atoms": 0.556, "formation_energy_eV_per_atom": -2.39, "structure_is_from": "the Materials Project"}, {"formula": "RhF3", "space_group": "R-3c", "share_of_atoms": 0.444, "formation_energy_eV_per_atom": -1.811, "structure_is_from": "the Materials Project"}], "energy_above_that_mixture_meV_per_atom": 21}, "notes_on_the_results": {"notes": ["Through its 6 F, Cu shares corners with 2 Cu (Cu–F–Cu 141°) and 4 Rh. Through its 6 F, Rh shares corners with 4 Cu and 2 Rh (Rh–F–Rh 132°). That count leaves out K.", "The band gap is indirect, from Γ to the zone-boundary point k = (0.5, 0, 0.5). The least direct gap lies at Γ. Here k is in the reciprocal axes of the conventional cell.", "Without a U, the gap in r²SCAN of a compound with moments on an open d shell can be several times too narrow."]}, "run_times": {"relaxation_and_ground_state": ["The learned potential PET-MAD, first guess at the structure, which DFT may not use (18 atoms): 18 s on 4 vCPUs (AMD EPYC).", "r²SCAN single point, 3 runs (18 atoms): from 17 s (72 k-points, light settings) to 28 s (72 k-points, spin-polarised, light settings) on 4 vCPUs (Intel Xeon), summing to 73 s.", "r²SCAN single point, 14 runs (spin-polarised): from 9 s (18 atoms, 128 k-points, light settings) to 76 s (36 atoms, 54 k-points, light settings) on 16 vCPUs, summing to 6.7 min.", "r²SCAN relaxation, 2 runs (18 atoms, 72 k-points, spin-polarised): 10 s (7 steps) and 24 s (5 steps) on 16 vCPUs.", "r²SCAN single point with band energies, 3 runs (18 atoms, 144 k-points, spin-polarised): from 21 s (bands at 20 k-points) to 50 s (bands at 143 k-points) on 16 vCPUs (Intel Xeon), summing to 93 s.", "Together these used 2.4 vCPU-hours."]}}